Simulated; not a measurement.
{"formula": "MgSO4·5H2O", "space_group": "P-1", "property": "relaxed structure and formation energy", "method": {"name": "r²SCAN+rVV10", "program": "dft", "known_error": "On molecular and organic crystals with hydrogen in our tests, none with a Hubbard U, it put 14 formation energies 0.1 eV per atom below their measured enthalpies, and made volumes 5% too small, on average. Its competing phases and elements may have used one too. Put on one zero, their energies agreed within 0.13 meV per atom in nine of ten, but about one magnetic run in fifty ended in another state."}, "notes": ["The hull is built from a list of measured and predicted phases of these elements, in the same method. Most of those were relaxed by a learned potential and then loosely by DFT, which in a few left the potential's cell as it was.", "The formation energy leaves out zero-point energy, which matters with so much hydrogen.", "A label such as Mg1 counts that element's sites, in the structure's order.", "The formation energy is relative to hcp Mg, H₂ molecules, orthorhombic S₈ and O₂ molecules.", "The gap in r²SCAN+rVV10 is typically 20 to 30% too narrow, by our tests."], "caution": "Some of these results are doubtful; see the notes after them.", "structure": {"cell": {"a": 6.019, "b": 6.198, "c": 10.291, "alpha": 75.87, "beta": 81.72, "gamma": 70.39}, "sites": [["Mg", "1a", 0, 0, 0], ["Mg", "1g", 0, 0.5, 0.5], ["H", "2i", 0.097, 0.32, 0.1013], ["H", "2i", 0.1208, 0.1528, 0.708], ["H", "2i", 0.179, 0.6276, 0.8784], ["H", "2i", 0.2205, 0.7988, 0.51], ["H", "2i", 0.2647, 0.6067, 0.6446], ["H", "2i", 0.275, 0.1235, 0.3645], ["H", "2i", 0.2583, 0.9388, 0.2911], ["H", "2i", 0.3607, 0.1472, 0.6264], ["H", "2i", 0.3649, 0.1683, 0.8716], ["H", "2i", 0.4453, 0.8915, 0.8905], ["S", "2i", 0.344, 0.5342, 0.2103], ["O", "2i", 0.0321, 0.7381, 0.9069], ["O", "2i", 0.1535, 0.6884, 0.5751], ["O", "2i", 0.1743, 0.7723, 0.1686], ["O", "2i", 0.1896, 0.1931, 0.6179], ["O", "2i", 0.2751, 0.4346, 0.3503], ["O", "2i", 0.3123, 0.0302, 0.9029], ["O", "2i", 0.3327, 0.9568, 0.3639], ["O", "2i", 0.3454, 0.381, 0.1208], ["O", "2i", 0.4166, 0.4437, 0.7946]], "relaxed_in": "r²SCAN+rVV10", "before_relaxation": {"source": "a measured one from the Crystallography Open Database", "space_group": "P-1", "cell": {"a": 6.03, "b": 6.314, "c": 10.505, "alpha": 74.92, "beta": 81.12, "gamma": 70.18}, "sites": [["Mg", "1a", 0, 0, 0], ["Mg", "1g", 0, 0.5, 0.5], ["H", "2i", 0.081, 0.286, 0.115], ["H", "2i", 0.117, 0.169, 0.692], ["H", "2i", 0.179, 0.658, 0.874], ["H", "2i", 0.23, 0.776, 0.523], ["H", "2i", 0.26, 0.592, 0.646], ["H", "2i", 0.267, 0.085, 0.385], ["H", "2i", 0.294, 0.933, 0.299], ["H", "2i", 0.321, 0.164, 0.648], ["H", "2i", 0.349, 0.15, 0.892], ["H", "2i", 0.411, 0.938, 0.902], ["S", "2i", 0.3376, 0.5371, 0.2103], ["O", "2i", 0.0318, 0.7433, 0.9077], ["O", "2i", 0.1639, 0.6721, 0.5768], ["O", "2i", 0.1669, 0.768, 0.1656], ["O", "2i", 0.1848, 0.1914, 0.6139], ["O", "2i", 0.2691, 0.4464, 0.3491], ["O", "2i", 0.3153, 0.0255, 0.9042], ["O", "2i", 0.3301, 0.9589, 0.3676], ["O", "2i", 0.339, 0.3808, 0.1289], ["O", "2i", 0.4256, 0.441, 0.7986]]}}, "values": {"formation_energy_eV_per_atom": -1.401, "energy_above_hull_meV_per_atom": 0, "cohesive_energy_eV_per_atom": 3.97, "band_gap_eV": 6.07, "gap_is_direct": false, "least_direct_gap_eV": 6.12, "density_g_per_cm3": 2.0, "volume_Å3_per_atom": 8.33, "magnetic_order": "none", "dimensions_of_bonding": 1, "is_polar": false, "nearest_neighbours_Å": {"H–O": 0.97, "S–O": 1.47, "Mg–O": 2.02}, "neighbours": {"Mg1 and Mg2": "6 O at 2.02 to 2.11 Å [MgO₆ octahedron, angles 86 to 94°]", "H1 and H8": "1 O at 0.98 Å, facing 1 O at 1.71 to 1.75 Å (O–H···O 172 to 175°)", "H2 and H7": "1 O at 0.97 Å, facing 1 O at 2.02 Å (O–H···O 145 to 158°)", "H3, H4, H5, H6, H9 and H10": "1 O at 0.97 to 0.98 Å, facing 1 O at 1.75 to 1.90 Å (O–H···O 160 to 171°)", "S": "4 O (1 at 1.47, 1 at 1.48 and 2 at 1.49 Å)", "O1, O2, O4 and O6": "2 H at 0.97 to 0.98 Å (106 to 109° apart) and 1 Mg at 2.02 to 2.05 Å", "O3 and O5": "1 S at 1.48 to 1.49 Å and 1 Mg at 2.10 to 2.11 Å", "O7": "2 H at 0.97 Å (106° apart)", "O8 and O9": "1 S at 1.47 to 1.49 Å"}, "lowest_mixture_of_other_formulas": [{"formula": "MgSO4·7H2O", "space_group": "P2_12_12_1", "share_of_atoms": 0.857, "formation_energy_eV_per_atom": -1.328, "structure_is_from": "the Materials Project"}, {"formula": "MgSO4·H2O", "space_group": "C2/c", "share_of_atoms": 0.143, "formation_energy_eV_per_atom": -1.841, "structure_is_from": "the Materials Project"}], "energy_above_that_mixture_meV_per_atom": 0}, "measured": ["Measured at an unlisted temperature: a = 6.030 Å, b = 6.314 Å, c = 10.505 Å, α = 74.92°, β = 81.12° and γ = 70.18° (Baur and Rolin, Acta Crystallographica, Section B, 1972; COD 9007552). The relaxed volume is 3.4% smaller. In the measured cell, the relaxed fractional coordinates put every atom but H within 0.10 Å of its measured place, and every H within 0.34 Å. A measured place of H is often rough, above all where it was found with X-rays, which hardly see H and put it too near the atom that it is bonded to.", "Measured: density 1.904 g/cm³ (pentahydrite, X-ray).", "Measured: density 1.93 g/cm³ (pentahydrite, X-ray density)."], "notes_on_the_results": {"notes": ["DFT reaches this structure both by itself and after a learned potential has taken the relaxation's first steps. No distortion of lower symmetry was looked for, except any that an order of spins or orbitals brings, so the crystal may be unstable against one.", "Through its 6 O, each Mg shares corners with 2 S. Through its 4 O, S shares corners with 2 Mg.", "The strongest bonds, judged by their lengths, form chains and separate H₂O groups, and the shortest contact between those is H–O at 1.71 Å. That joins two of one kind of part, and not parts of different kinds. Between atoms other than H it is O–O at 2.68 Å.", "Learned potentials relaxed some other structures of this formula and put them higher, and DFT didn't calculate them, so one may still be lower.", "The relaxed crystal is itself among the listed phases, one from the Materials Project, and the Materials Project or the COD lists a sample in its space group.", "No moments survive from a start with parallel spins.", "The band gap is indirect, from the zone-boundary point k = (0.5, 0.5, 0) to Γ. The least direct gap lies at Γ. Here k is in the reciprocal axes of the conventional cell."]}, "run_times": {"relaxation_and_ground_state": ["The learned potential PET-MAD, first guess at the structure, which DFT may not use (42 atoms): 19 s on 4 vCPUs (AMD EPYC).", "r²SCAN+rVV10 single point, 2 runs (42 atoms, 32 k-points, spin-polarised): 11 s each on 16 vCPUs (AMD EPYC).", "r²SCAN+rVV10 relaxation, 4 runs (42 atoms): from 11 s (24 k-points, 3 steps) to 17 s (126 k-points, 2 steps) on 16 vCPUs (AMD EPYC), summing to 57 s.", "r²SCAN+rVV10 single point with band energies, 2 runs (42 atoms, 32 k-points): 10 s (bands at 30 k-points) and 18 s (bands at 115 k-points) on 16 vCPUs (AMD EPYC).", "Together these used 30 vCPU-minutes."]}}